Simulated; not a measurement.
{"formula": "CaV4O8", "space_group": "C2/m", "property": "band gap", "method": {"name": "HSE06, without phonons or spin–orbit coupling", "program": "dft", "known_error": "In our tests on seven magnetic oxides of Ti or V, HSE06's gap was 0.9 to 2.2 eV wider than the measured one."}, "notes": ["HSE06 can hold up moments and open a false gap in a compound that is really a metal, as many with one d electron or a mixed valence are.", "Coordinates of k are in the reciprocal axes of the conventional cell.", "The remaining notes are on the crystal's structure and ground state.", "r²SCAN+U can choose the wrong magnetic order, or give one to a crystal that really has none."], "caution": "The crystal's structure or ground state is in some doubt; see the notes after the results.", "values": {"band_gap_eV": 1.8, "gap_type": "direct", "valence_top_at": "zone-boundary point k = (1, 0, −1)", "conduction_bottom_at": "zone-boundary point k = (1, 0, −1)", "least_direct_gap_eV": 1.8, "sizes_of_the_largest_moments_within_atomic_spheres_μB": {"V": 1.47}}, "structure": {"cell": {"a": 10.045, "b": 5.923, "c": 7.488, "beta": 132.26}, "sites": [["Ca", "2a", 0, 0, 0], ["V", "4h", 0, 0.2411, 0.5], ["V", "4i", 0.2814, 0, 0.5439], ["O", "4i", 0.0074, 0, 0.326], ["O", "4i", 0.512, 0, 0.6908], ["O", "8j", 0.2341, 0.2408, 0.313]], "relaxed_in": "r²SCAN+U (U = 1 eV on V)", "starting_structure": "a calculated one from the Alexandria database"}, "ground_state": {"method": "r²SCAN+U", "program": "dft", "energy_above_hull_meV_per_atom": 90, "band_gap_eV": 0.5, "magnetic_order": "ferromagnetic", "kind_of_order_is_decided_in_this_method": false}, "notes_on_the_results": {"notes": ["Both edges belong to the majority spin.", "The remaining notes are on the crystal's structure and ground state.", "The magnetic order is undecided, since the lowest states are too close to rank with confidence."]}, "run_times": {"this_property": ["HSE06 single point with band energies (13 atoms, 45 k-points, bands at 9 k-points, spin-polarised): 49 s on 16 vCPUs (AMD EPYC)."]}}